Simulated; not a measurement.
{"film": "amorphous WO₃", "guest": "Nb", "charge": "+5", "method": "Plane-wave PAW DFT in our DFT code, at Γ, in fixed periodic cells with one added atom of the guest. Many starts were proposed by a learned potential, and r²SCAN found every structure here, with a cutoff of 330 eV, coarse grids and a held total spin. Energies are single points at those structures, with a free spin and the program's search for lower electronic states, in r²SCAN, r²SCAN+rVV10 and PBEsol at 570 eV, and in HSE06 and DD-PBE0 at 510 eV. (The cutoffs are smooth, and the program's warnings quote their upper ends, 10% higher.) Another method may prefer another site, spin or path than r²SCAN's. DD-PBE0 is PBE0 with 1/ε∞ of exact exchange, here 0.29. A full shell with a wide gap was tested for a magnetic state only in r²SCAN. There is no spin–orbit coupling, and no thermal or zero-point term. A cell's highest filled and lowest empty Kohn–Sham levels are given where they lie at the guest, shifted for its images, which can put them outside the gap.", "cells": "The film is modelled by 6 periodic cells, with no surface, which were chosen from 7 for a low energy and a wide gap. First the learned potential PET-MAD-S 1.6 quenched them from the melt at a median rate of about 70 K/ps, with springs to keep hot anions from pairing. r²SCAN, in an earlier build of our DFT code, then aged each by keeping whichever of over 100 local disturbances lowered it, and r²SCAN+rVV10 relaxed it to zero stress. The cells that are wide enough to use are open ones, with large voids and many terminal O. This record uses 2 of them.", "check_against_measurements": "This film and charge haven't been checked. In the method's main check, which it missed, singly charged ions' barriers in SiO₂ and As₂Se₃ were about a quarter too low. Six looser comparisons were from 56% too low to 31% too high, and four disputed or doubtful measurements were missed by factors of 2 to 9.", "known_errors": "Cells' barriers scatter by a median 21% of their mean. A missed chain leaves a barrier too high, and a missed site too low. Searched twice as hard from another seed, 11 barriers under 2.8 eV moved by a mean of 7% (37% at worst). Higher ones are usually too high: 11 moved by a mean of 12% (39% at worst), mostly downwards. The RPA, at r²SCAN's structures, differed from 113 full shells' barriers by a mean of 4%, and VASP's r²SCAN from 14 barriers by 1%. In cells four times as large, 9 barriers at charge +1 moved by a mean of 1.4%, and 3 other saddles weren't found again. Real films have rarer and deeper traps, and other defects, than a few small cells do.", "film_alone": {"atoms_in_a_cell": {"O": 81, "W": 27}, "density_g_per_cm3": 5.0, "gap_at_Γ_eV": {"r²SCAN": 2.71, "r²SCAN+rVV10": 2.71, "PBEsol": 2.35, "HSE06": 3.7, "DD-PBE0": 4.81}}, "definitions": "A cell's barrier is the highest top on the lowest chain of hops found that takes the guest from its lowest site to a site at least 10 Å away, and counts from the lowest site. The search, in r²SCAN, pulled the guest from the low sites in many directions, ran elastic bands between some of them, converged the saddles that mattered, and relaxed to both sides of each. The other methods were run only at the first site and r²SCAN's one or two highest tops, so they can miss their own highest. It's that atom's own barrier, with no field and no other defect. The charge is the whole cell's, and the barrier has no correction for its images. The film's strain energy is that of its atoms as they stand, with the guest taken away, over the untouched film. Its lasting change compares the last site with the first, each emptied and relaxed. Two of the film's atoms count as bonded up to 0.33 Å over their covalent radii's sum, unless both are Si, Ge, B or P and they share two or more N, O or C neighbours. A bond is listed as broken or made only if their distance also changes by over 0.5 Å, and a metal's contacts with metals, Si or Ge aren't listed.", "this_charge's_mean_energy_over_the_stablest_at_mid-gap_eV": {"r²SCAN": 0.0, "HSE06": 0.0}, "methods_spread_percent_of_r²SCAN's": 7, "methods_agree_on_the_cells'_order": true, "by_cell": {"cell 1": {"search": "242 pulls and 13 bands met 240 sites and 14 converged saddles, in 18,182 force calls, of which the last 2,901 gained little or nothing.", "r²SCAN": {"lowest_site": {"film's_bonds_changed": {"broken": {"W–O": 16}, "made": {"W–O": 14}}, "neighbours_Å": "O 1.81, O 1.94, O 1.99, O 2.06, O 2.08, O 2.23", "guest's_Bader_charge_e": 2.87, "cell's_moment_μB": 0, "film's_strain_energy_eV": 9.32, "atoms_within_3.6_Å_of_the_guest_xyz": "O -1.59 0.77 -0.41; O 1.07 1.48 0.65; O 1.09 -1.40 -0.90; O -0.01 -0.08 2.06; O -1.02 -1.70 0.61; O 0.59 0.98 -1.92; W 1.10 1.42 2.56; W -1.59 -1.66 2.34"}, "highest_top": {"distance_from_the_lowest_site_Å": 2.3, "film's_bonds_changed_since_then": {"broken": {"W–O": 2}, "made": {"W–O": 3}}, "neighbours_Å": "O 1.76, O 1.77, O 1.97, O 2.34", "guest's_Bader_charge_e": 2.75, "cell's_moment_μB": 0, "lowest_empty_level": {"over_the_film's_valence_edge_eV": 1.66, "share_on_the_guest": 0.66}, "film's_strain_energy_eV": 9.73, "atoms_within_3.6_Å_of_the_guest_xyz": "O 0.00 -0.15 1.76; O -0.88 1.54 -0.07; O 1.90 -0.52 -0.03; O 0.87 0.19 -2.17; O 1.61 2.57 -0.80; O -0.89 -2.03 -2.41"}, "hops": [{"top_eV": 1.23, "top_is": "the highest point of a pull or a band, as no saddle converged", "neighbours_at_the_top_Å": "O 1.84, O 1.92, O 1.96, O 2.01, O 2.08, O 2.42", "next_site_eV": 0.03, "neighbours_there_Å": "O 1.82, O 1.96, O 2.01, O 2.05, O 2.07, O 2.20", "guest_moves_Å": 0.1, "film's_largest_move_Å": 0.6}, {"top_is": "the highest point of a pull or a band, as no saddle converged", "neighbours_at_the_top_Å": "O 1.76, O 1.77, O 1.97, O 2.34", "next_site_eV": 1.8, "neighbours_there_Å": "O 1.68, O 1.95, O 1.98, O 2.12, O 2.15", "guest_moves_Å": 3.4, "film's_largest_move_Å": 5.2, "lesser_sites_passed": 4}, {"top_eV": 3.85, "top_is": "the highest point of a pull or a band, as no saddle converged", "neighbours_at_the_top_Å": "O 1.67, O 1.95, O 2.13, O 2.13, O 2.34", "next_site_eV": 1.8, "neighbours_there_Å": "O 1.68, O 1.94, O 2.01, O 2.11, O 2.15", "guest_moves_Å": 4.7, "film's_largest_move_Å": 3.2, "lesser_sites_passed": 4}, {"top_eV": 4.03, "neighbours_at_the_top_Å": "O 1.67, O 2.02, O 2.04, O 2.11, O 2.25", "next_site_eV": 1.93, "neighbours_there_Å": "O 1.67, O 1.98, O 1.99, O 2.01, O 2.43", "guest_moves_Å": 2.0, "film's_largest_move_Å": 3.3, "lesser_sites_passed": 3}, {"top_eV": 3.8, "neighbours_at_the_top_Å": "O 1.66, O 1.96, O 1.96, O 2.27, O 2.81", "next_site_eV": 1.94, "neighbours_there_Å": "O 1.68, O 1.90, O 1.99, O 2.02", "guest_moves_Å": 2.0, "film's_largest_move_Å": 1.9}, {"top_eV": 3.5, "neighbours_at_the_top_Å": "O 1.68, O 1.90, O 1.97, O 2.06", "next_site_eV": 3.19, "neighbours_there_Å": "O 1.67, O 1.93, O 1.97, O 2.00", "guest_moves_Å": 2.6, "film's_largest_move_Å": 2.9, "lesser_sites_passed": 3}], "film's_bonds_changed_at_the_end": {"broken": {"W–O": 11}, "made": {"W–O": 9}}, "lasting_change_in_the_film_eV": -0.95}}, "cell 2": {"search": "269 pulls and 13 bands met 212 sites and 20 converged saddles, in 17,967 force calls, of which the last 5,094 gained little or nothing.", "r²SCAN": {"lowest_site": {"film's_bonds_changed": {"broken": {"W–O": 10}, "made": {"W–O": 9}}, "neighbours_Å": "O 1.78, O 1.92, O 1.95, O 1.99, O 2.10, O 2.86", "guest's_Bader_charge_e": 2.88, "cell's_moment_μB": 0, "film's_strain_energy_eV": 7.57, "atoms_within_3.6_Å_of_the_guest_xyz": "O 1.72 0.06 0.45; O 0.11 -1.48 -1.22; O -0.03 0.98 -1.68; O -1.02 -1.31 1.09; O -0.38 1.96 0.63; O 0.63 0.44 2.76; W 2.67 0.65 2.16; O 2.00 2.38 1.67"}, "highest_top": {"distance_from_the_lowest_site_Å": 3.9, "film's_bonds_changed_since_then": {"broken": {"W–O": 5}, "made": {"W–O": 6}}, "neighbours_Å": "O 1.68, O 1.93, O 1.95, O 2.02", "guest's_Bader_charge_e": 2.71, "cell's_moment_μB": 0, "film's_strain_energy_eV": 9.34, "atoms_within_3.6_Å_of_the_guest_xyz": "O 0.41 -0.52 -1.54; O -1.57 1.05 -0.41; O 1.68 0.58 0.79; O 0.09 -1.34 1.52; O 0.76 -2.91 -0.38; O -2.03 0.27 2.24; W 1.81 -0.22 2.45; O 0.43 0.79 3.10; O -2.77 -0.80 -1.99; W -2.78 1.11 -1.83"}, "hops": [{"top_eV": 1.74, "top_is": "the highest point of a pull or a band, as no saddle converged", "neighbours_at_the_top_Å": "O 1.84, O 1.91, O 1.97, O 2.03, O 2.16, O 2.24", "next_site_eV": 0.37, "neighbours_there_Å": "O 1.80, O 1.82, O 1.95, O 2.00, O 2.26", "guest_moves_Å": 0.3, "film's_largest_move_Å": 2.7, "lesser_sites_passed": 1}, {"top_eV": 2.99, "neighbours_at_the_top_Å": "O 1.81, O 1.83, O 1.90, O 2.00, O 2.45", "next_site_eV": 1.74, "neighbours_there_Å": "O 1.76, O 1.87, O 1.93, O 2.11, O 2.14", "guest_moves_Å": 3.1, "film's_largest_move_Å": 2.5, "lesser_sites_passed": 2}, {"neighbours_at_the_top_Å": "O 1.68, O 1.93, O 1.95, O 2.02", "next_site_eV": 1.58, "neighbours_there_Å": "O 1.67, O 1.99, O 2.02, O 2.04, O 2.17", "guest_moves_Å": 2.2, "film's_largest_move_Å": 3.9}, {"top_eV": 2.43, "top_is": "the highest point of a pull or a band, as no saddle converged", "neighbours_at_the_top_Å": "O 1.67, O 1.95, O 2.06, O 2.11, O 2.31", "next_site_eV": 2.09, "neighbours_there_Å": "O 1.66, O 2.02, O 2.04, O 2.14, O 2.36, O 2.36", "guest_moves_Å": 1.5, "film's_largest_move_Å": 1.2}, {"top_eV": 2.82, "neighbours_at_the_top_Å": "O 1.66, O 1.97, O 1.98, O 2.02, O 2.79", "next_site_eV": 1.4, "neighbours_there_Å": "O 1.67, O 1.95, O 1.97, O 1.98, O 2.44", "guest_moves_Å": 3.1, "film's_largest_move_Å": 2.5, "lesser_sites_passed": 2}, {"top_eV": 3.08, "top_is": "the highest point of a pull or a band, as no saddle converged", "neighbours_at_the_top_Å": "O 1.67, O 1.91, O 1.99, O 2.34, O 2.61", "next_site_eV": 0.75, "neighbours_there_Å": "O 1.68, O 1.93, O 1.98, O 1.99, O 2.26", "guest_moves_Å": 2.6, "film's_largest_move_Å": 4.7}], "film's_bonds_changed_at_the_end": {"broken": {"W–O": 5}, "made": {"W–O": 3}}, "lasting_change_in_the_film_eV": 3.85}}}, "doubts": ["Some of these results are doubtful; see the notes after them."], "notes_on_the_results": {"doubts": ["The highest top in cell 1 is the highest point of a pull or a band, as no saddle converged, so it's rough, and more often too high than too low.", "In cell 2 the guest leaves the film damaged, so a lower way probably exists, which may be a collective one."]}, "run_times": ["further relaxations at one charge, in r²SCAN at the searches' cutoff, in our DFT code, 2 runs (109 atoms): 175 to 189 s each on one H100.", "a stretch of the search for hops, in r²SCAN at the searches' cutoff, in our DFT code, 4 runs (109 atoms): 370 to 1,726 s each on one H100.", "searches for saddles and their ends with a learned potential, and not DFT, 4 runs (109 atoms): 894 to 1,109 s each on one shared H100.", "single points in r²SCAN, with the search for lower states, in our DFT code, 8 runs (108 to 109 atoms): 285 to 2,283 s each on 8 vCPUs (AMD EPYC 9755).", "single points in r²SCAN, then r²SCAN+rVV10, then PBEsol, with the search for lower states, in our DFT code, 5 runs (109 atoms): 270 to 438 s each on 8 vCPUs (AMD EPYC 9755).", "single points in HSE06, then DD-PBE0, with the search for lower states, in our DFT code, 5 runs (109 atoms): 22 to 24 s each on one H100.", "relaxations of the film with the guest taken out, in r²SCAN at the searches' cutoff, in our DFT code, 2 runs (108 atoms): 737 to 1,027 s each on 4 vCPUs (AMD EPYC 9755).", "bands that could complete a lower chain, in r²SCAN at the searches' cutoff, in our DFT code (109 atoms): 47 s on one H100."]}